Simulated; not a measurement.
{"formula": "Ca2Pd4GaSb3", "space_group": "P-4m2", "property": "electric field gradients and quadrupole couplings", "method": {"name": "r²SCAN", "program": "our DFT code", "known_error": "In our tests on 74 crystals, 83 quadrupole couplings of various elements lay typically 10% from the measured ones, and within 25% four times in five, though small ones can be far off."}, "notes": ["The gradients are for atoms at rest. Vzz is the tensor's principal value of largest size. A coupling is the size of eQVzz/h, for the isotope's tabulated quadrupole moment Q (Stone, IAEA, INDC(NDS)-0833, 2021). A site's number counts its element's sites in the structure's order.", "Spin–orbit coupling is left out, which can move the gradients at and beside Sb. In our tests it moved some heavy elements' by next to nothing, and Bi's in Bi₂Se₃ by over half."], "caution": "Some of these results are doubtful; see the notes after them.", "structure": {"cell": {"a": 4.417, "c": 10.987}, "sites": [["Ca", "2g", 0, 0.5, 0.247], ["Pd", "1a", 0, 0, 0], ["Pd", "1b", 0.5, 0.5, 0], ["Pd", "2g", 0, 0.5, 0.6276], ["Ga", "1c", 0.5, 0.5, 0.5], ["Sb", "1d", 0, 0, 0.5], ["Sb", "2g", 0, 0.5, 0.8642]], "relaxed_in": "r²SCAN", "starting_structure": "a calculated one from the Alexandria database"}, "values": {"sites": {"Ca": {"Vzz_1e21_V_per_m2": 0.78, "asymmetry": 0.76, "isotope": "43Ca", "quadrupole_coupling_size_MHz": 0.77, "highest_NQR_line_MHz": 0.155}, "Pd1": {"Vzz_1e21_V_per_m2": 1.23, "asymmetry": 0.0, "isotope": "105Pd", "quadrupole_coupling_size_MHz": 19.6, "highest_NQR_line_MHz": 5.89}, "Pd2": {"Vzz_1e21_V_per_m2": 1.36, "asymmetry": 0.0, "isotope": "105Pd", "quadrupole_coupling_size_MHz": 21.7, "highest_NQR_line_MHz": 6.5}, "Pd3": {"Vzz_1e21_V_per_m2": 4.26, "asymmetry": 0.35, "isotope": "105Pd", "quadrupole_coupling_size_MHz": 68.0, "highest_NQR_line_MHz": 19.9}, "Ga": {"Vzz_1e21_V_per_m2": -4.53, "asymmetry": 0.0, "isotope": "69Ga", "quadrupole_coupling_size_MHz": 18.7, "highest_NQR_line_MHz": 9.37}, "Sb1": {"Vzz_1e21_V_per_m2": -10.6, "asymmetry": 0.0, "Vzz_axis": "along c", "isotope": "121Sb", "quadrupole_coupling_size_MHz": 140, "highest_NQR_line_MHz": 41.9}, "Sb2": {"Vzz_1e21_V_per_m2": 1.43, "asymmetry": 0.31, "Vzz_axis": "along c (towards a neighbouring Pd)", "isotope": "121Sb", "quadrupole_coupling_size_MHz": 18.8, "highest_NQR_line_MHz": 5.54}}}, "ground_state": {"method": "r²SCAN", "program": "our DFT code", "energy_above_hull_meV_per_atom": 55, "magnetic_order": "none"}, "notes_on_the_results": {"notes": ["At Sb2, a coarser mesh of k-points changes the gradient by 8%.", "By Löwdin's projections, Sb1's p orbital along the axis of Vzz holds 1.28 electrons, and the two across it 1.08 each on average; Sb2's p orbital along the axis of Vzz holds 1.18 electrons, and the two across it 1.25 each on average. These counts move charge from anions to cations, so they compare only between sites with like neighbours, and to about 0.03 electron. In our tests an imbalance of under 0.2 electron followed the gradient poorly.", "The gradient at Pd1, Pd2 and Pd3 is what is left of large parts that cancel. In our repeats of gradients over 0.3 × 10²¹ V/m² that passed our other checks, our DFT code's and VASP's sizes differed by over a quarter at 3 of 36 sites of Pd and 12 of 55 of Pt.", "At Ca, Pd1, Pd2, Pd3 and Ga, a coarser mesh of k-points may change the gradient by up to a quarter, or by 0.04 × 10²¹ V/m² where it is small."]}, "run_times": {"this_property": ["Our DFT code, r²SCAN single point with electric field gradients (10 atoms, 1,960 k-points): 33 s on 16 vCPUs (AMD EPYC).", "Our DFT code, r²SCAN single point with electric field gradients (10 atoms, 800 k-points): 54 s on 4 vCPUs (AMD EPYC).", "Our DFT code, r²SCAN single point (10 atoms, 384 k-points): 61 s on 4 vCPUs (AMD EPYC).", "Together these used 16 vCPU-minutes."]}}